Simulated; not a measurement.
{"formula": "Zr5Sb3", "space_group": "P6_3/mcm", "property": "electron–phonon coupling and superconductivity", "method": {"name": "An attempt at harmonic phonons and their coupling to the electrons by linear response in r²SCAN, without spin–orbit coupling", "program": "dft", "known_error": "In our tests, several metals that have been made had an imaginary phonon in PBEsol, and of the 48 that didn't, three had one in r²SCAN."}, "notes": ["The run wasn't on the structure given, but on the one to which it relaxes again in r²SCAN without moments.", "The remaining notes are on the crystal's structure and ground state.", "A real form can lie above another if it is made at high pressure or temperature. DFT can also misrank two forms, as r²SCAN puts rutile above anatase, and hcp Co above bcc."], "caution": "The crystal's structure or ground state is in some doubt; see the notes after the results.", "values": {"electron_phonon_coupling_lambda": null, "superconducting_temperature_K": null}, "structure": {"cell": {"a": 8.499, "c": 5.773}, "sites": [["Zr", "4d", "1/3", "2/3", 0], ["Zr", "6g", 0.2551, 0, 0.25], ["Sb", "6g", 0.6138, 0, 0.25]], "relaxed_in": "r²SCAN", "starting_structure": "a calculated one from the Materials Project"}, "measured": ["The measured superconducting critical temperature is 2.3 K, by magnetic susceptibility, on a polycrystal (Lv et al., arXiv:1308.4649, 2013).", "The measured Sommerfeld coefficient is 24.1 mJ/K² per mole of formula units, down to 0.4 K, from the heat capacity, on a polycrystal (Lv et al., arXiv:1308.4649, 2013).", "A measured coefficient includes the enhancement of the electrons' mass by phonons and by spin fluctuations."], "ground_state": {"method": "r²SCAN", "program": "dft", "energy_above_hull_meV_per_atom": 21, "magnetic_order": "ferromagnetic", "kind_of_order_is_decided_in_this_method": false}, "notes_on_the_results": {"notes": ["No value is given. The ground state has moments, which a run in PBEsol didn't keep, and this calculation is of the crystal without them.", "In r²SCAN it has an imaginary harmonic phonon, of 4.2i meV at q = (0.5, 0, 0) in the reciprocal axes of the cell that is given. The crystal may distort, or be held by its atoms' own motion, or the functional may be wrong. A mode this small can also come from too few k-points. In that phonon, Zr has 72% of the atoms' mean square displacement and Sb 28%. That displacement is 100% in the plane of a and b. Of the mean square motion between Zr and its nearest neighbours (Sb and Zr), 7% is along the bonds and the rest across them.", "The remaining notes are on the crystal's structure and ground state.", "Another structure of this formula, one from the Materials Project in space group Pnma, lies 9 meV per atom below the crystal.", "The magnetic order is undecided, since the lowest states are too close to rank with confidence. DFT often gives a metal weak moments that the real one lacks, so this one's may not be real."]}, "run_times": {"this_property": ["r²SCAN single point, 2 runs (16 atoms): 11 s (36 k-points) and 26 s (324 k-points) on 4 vCPUs (AMD EPYC).", "r²SCAN relaxation (16 atoms, 175 k-points, 4 steps): 10 s on 16 vCPUs (AMD EPYC).", "r²SCAN DFPT electron–phonon coupling with its ground state, Boltzmann resistivity and Eliashberg equations, stopped early after an imaginary phonon (16 atoms, 6×6×6 k-mesh, 2×2×2 q-mesh): 6.7 min on 60 vCPUs (Intel Xeon).", "Together these used 6.8 vCPU-hours."]}}